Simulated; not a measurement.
{"material": "amorphous SiO₂/largely crystalline HfO₂ with an oxide layer of 75% Dy and 25% Lu", "family": "dipole layers between amorphous silica and largely crystalline hafnia", "design": {"dopant": "Dy", "codopant": "Lu", "share": 25}, "added_cations_1e14_per_cm2": {"Dy": 5.44, "Lu": 1.81}, "method": "Learned potentials made this structure. NEP89 quenched the two films, and PET-MAD relaxed them, and then, with every mass set to 25 u, melted the middle of the stack at 5000 K, held it at 3200 K for 4.5 ps, cooled it to 1400 K in 9 ps and then to 100 K, and relaxed it. r²SCAN in our DFT code at 500 eV (PAW, Γ point, dipole correction) then relaxed it for up to 12 steps, towards 0.12 eV/Å. Atoms tagged 0 stayed where the potentials put them, and those tagged 2 moved as one body. The undoped stacks' and crystalline oxides' values were calculated beforehand in our DFT code, with the same PAW files. A threshold shift is the vacuum step of a blank, which is the same stack with a layer of HfO₂, less this stack's. The learned potential is poor for open 4f shells, so it melted Y in place of Dy, and only the DFT relaxation tells the two apart. There Dy is trivalent, with its 4f electrons held in the core, so their levels are left out of the gap.", "check_against_measurements": "This method missed its check: for six elements, differences between mean shifts were 0.32 V off, where 0.25 was allowed and predicting no change gives 0.44. That supports a large change's direction, and not its size. The other quantities are unchecked. Measured with Dy alone, in other stacks: about −0.25 V from a 1 nm cap, of which an unknown share reached the interface (Van Elshocht et al., Journal of Vacuum Science and Technology B 27, 209, 2009). No measured shift was compared for Lu.", "limits": "There is no silicon channel, gate metal or fixed charge, and the layer was put at the interface by hand. The potentials have no explicit long-range electrostatics. PET-MAD's energies favour large dipoles more than r²SCAN's do, so it probably exaggerates differences between layers. The slab's free faces can set its gap. The melt's height is fixed by an assumed volume for each oxide, which the added thickness mostly repeats.", "note": "This is one small glass. Its step scatters from glass to glass by 0.6 to 1.2 V, depending on the layer, so only the mean of many is a prediction. A state's shares are as our DFT code divides it among the atoms, and another division would give other shares.", "caution": "Some of these results are doubtful; see the notes after them.", "zero_of_the_shifts": "The blank only adds HfO₂ to HfO₂, which should shift nothing, yet its vacuum step lies 0.26 ± 0.05 V from that of the stack with no layer, for an unknown cause. So the zero of these shifts is unsure by about that much, and those from the blank were mostly more negative than the measured ones.", "threshold_shift_of_all_cells_V": {"mean": -0.38, "standard_error": 0.07, "cells": 128, "mean_from_the_stack_with_no_layer": -0.116}, "r2SCAN": {"vacuum_step_hafnia_less_silica_eV": -0.239, "slab_gap_eV": 3.979, "highest_filled_state_shares": {"Si": 0.0, "O": 0.95, "Hf": 0.05, "Dy": 0.0, "Lu": 0.0}, "lowest_empty_state_shares": {"Si": 0.02, "O": 0.52, "Hf": 0.36, "Dy": 0.1, "Lu": 0.0}, "threshold_shift_V": -1.782, "largest_force_left_eV_per_angstrom": 0.096, "dopants": {"Dy": {"effective_coordination_number": 5.1, "oxygen_bond_angstrom": 2.249, "share_of_its_oxygens_on_Si": 0.3, "share_of_its_oxygens_on_Hf": 0.6}, "Lu": {"effective_coordination_number": 4.71, "oxygen_bond_angstrom": 2.197, "share_of_its_oxygens_on_Si": 0.78, "share_of_its_oxygens_on_Hf": 0.0}}, "Si_O_Si_bridges": 43, "oxygens_on_one_Si": 10, "O_O_bonds": 0}, "structure_from_the_learned_potentials": {"cell_angstrom": [10.5, 10.5, 29.0], "elements": "Si O O Si O O Si O O O O O O O O O O O Si Si O Si O O O O Si Si O O Si O O Si Si O Si O Si Si O O O O Si Si O O O O O O O Si Si O O O Si Si Si O O Si O O O Si O O O Si O Hf Hf O Hf O O O Hf O O Hf O O O O O O Hf Hf Hf O O O O Hf O Hf Hf O O Hf Hf O O Hf O Hf Hf O Hf O Hf O Hf O O O O O Hf O O Hf O O O Hf O O O O O O O O O O O Hf O Hf O O Dy Dy Dy O O O O O O Lu O Dy Lu O Dy O O Dy", "tags": "11011001011100100110111101100100010001010000011110010010001101101000101011122212211221222112121122221112122112222112111122112212112121122122111211111111111111111111", "positions_angstrom": [[3.978, 0.393, 11.38], [3.621, 6.608, 9.801], [6.627, 9.704, 5.337], [6.749, 9.914, 11.942], [4.07, 4.664, 11.562], [6.718, 4.893, 7.531], [4.509, 2.993, 8.244], [5.884, 2.923, 9.084], [7.6, 8.615, 7.629], [1.73, 3.584, 10.848], [3.897, 7.361, 12.26], [4.204, 8.898, 14.428], [5.556, 5.339, 5.194], [1.045, 4.351, 5.855], [4.068, 10.075, 9.919], [8.348, 3.036, 8.194], [1.243, 9.675, 5.468], [7.493, 4.574, 10.165], [10.304, 6.081, 11.012], [0.204, 8.68, 6.245], [6.005, 6.344, 11.297], [3.193, 8.889, 15.667], [3.688, 1.994, 11.285], [0.333, 7.384, 10.128], [4.457, 6.346, 7.314], [8.075, 0.176, 12.475], [4.387, 6.185, 11.19], [7.862, 9.688, 6.414], [9.864, 2.401, 6.158], [8.753, 6.332, 11.627], [4.021, 10.445, 8.354], [7.293, 3.114, 5.746], [2.915, 6.08, 5.221], [0.481, 3.322, 9.785], [3.371, 5.82, 8.376], [4.822, 3.277, 6.665], [7.117, 3.914, 8.775], [6.755, 9.342, 10.375], [1.555, 5.878, 6.11], [7.467, 6.087, 10.662], [3.652, 4.265, 8.794], [3.831, 10.454, 5.233], [1.917, 5.953, 7.692], [3.85, 1.557, 8.443], [6.113, 4.17, 6.192], [3.043, 3.386, 11.762], [7.683, 7.063, 9.425], [5.348, 6.494, 14.227], [5.478, 0.395, 12.008], [1.891, 1.73, 6.086], [5.171, 9.845, 7.372], [10.259, 4.811, 10.006], [8.015, 0.734, 6.903], [0.844, 2.901, 6.591], [5.002, 7.86, 13.474], [9.223, 9.119, 5.736], [2.683, 10.059, 7.518], [0.941, 3.118, 8.204], [0.132, 8.872, 9.433], [7.713, 8.663, 9.257], [2.395, 0.167, 6.032], [0.794, 6.07, 12.276], [8.815, 4.224, 13.738], [8.362, 2.306, 6.724], [1.064, 9.787, 10.339], [4.749, 7.971, 5.315], [0.517, 7.113, 5.853], [4.431, 6.442, 5.699], [9.111, 9.356, 9.728], [0.293, 8.938, 7.852], [10.15, 2.061, 10.234], [5.069, 9.499, 5.773], [10.419, 0.299, 20.125], [0.036, 8.953, 19.324], [9.484, 3.547, 17.415], [3.727, 9.021, 21.987], [4.844, 7.273, 22.275], [6.209, 0.27, 23.748], [10.453, 8.12, 17.342], [3.725, 5.526, 21.987], [4.842, 0.272, 22.273], [8.325, 5.11, 16.511], [2.734, 3.521, 13.361], [7.508, 9.015, 23.376], [3.727, 2.024, 21.985], [2.493, 6.266, 18.573], [8.977, 5.519, 21.987], [6.253, 2.016, 21.789], [8.652, 0.266, 23.798], [1.812, 5.558, 15.374], [3.621, 10.121, 18.567], [2.259, 9.02, 23.38], [1.006, 5.404, 19.708], [3.403, 3.774, 23.799], [1.992, 9.13, 18.916], [0.047, 3.247, 15.69], [8.652, 3.764, 23.797], [4.842, 3.774, 22.273], [8.656, 7.268, 23.804], [7.504, 2.015, 23.374], [1.554, 6.803, 16.845], [3.145, 10.293, 16.479], [2.24, 3.768, 19.599], [2.256, 2.022, 23.375], [4.741, 6.873, 18.291], [0.96, 3.772, 23.749], [8.978, 9.015, 21.986], [6.567, 9.22, 19.697], [5.289, 8.954, 18.09], [10.096, 7.267, 22.279], [10.092, 3.767, 22.274], [1.007, 9.011, 21.796], [7.507, 5.516, 23.376], [4.588, 4.912, 17.464], [6.597, 2.252, 19.688], [3.408, 7.274, 23.806], [3.781, 3.257, 18.39], [4.87, 0.147, 20.086], [10.467, 7.167, 20.151], [8.332, 8.415, 18.912], [6.255, 9.014, 21.792], [6.215, 7.268, 23.749], [1.003, 2.058, 19.739], [6.635, 6.371, 17.816], [6.21, 3.77, 23.747], [2.256, 5.522, 23.379], [3.534, 7.631, 16.691], [1.003, 2.016, 21.791], [10.447, 5.548, 17.868], [8.621, 6.949, 17.43], [6.254, 5.517, 21.791], [0.137, 1.979, 17.96], [1.004, 5.516, 21.793], [10.295, 3.736, 20.067], [10.097, 0.467, 15.469], [3.402, 0.273, 23.798], [8.976, 2.015, 21.983], [2.7, 1.42, 18.684], [0.965, 7.267, 23.754], [0.961, 0.272, 23.749], [5.576, 2.364, 17.908], [6.569, 4.114, 17.135], [5.06, 7.421, 20.121], [10.092, 0.266, 22.274], [7.433, 0.459, 19.598], [6.332, 8.605, 12.89], [8.822, 2.07, 14.492], [7.501, 5.693, 14.456], [10.064, 8.98, 14.916], [0.096, 9.179, 12.875], [1.683, 8.4, 15.292], [6.034, 4.17, 15.221], [8.436, 7.541, 15.553], [7.996, 2.617, 16.472], [7.796, 3.611, 18.835], [1.744, 8.439, 11.93], [4.966, 3.505, 20.103], [0.528, 4.21, 13.689], [10.131, 0.58, 11.704], [2.923, 10.122, 12.279], [1.404, 1.535, 16.234], [3.028, 3.029, 16.461], [0.018, 2.081, 13.133], [3.832, 4.543, 15.089]]}, "structure_after_r2SCAN": {"cell_angstrom": [10.5, 10.5, 29.0], "elements": "Si O O Si O O Si O O O O O O O O O O O Si Si O Si O O O O Si Si O O Si O O Si Si O Si O Si Si O O O O Si Si O O O O O O O Si Si O O O Si Si Si O O Si O O O Si O O O Si O Hf Hf O Hf O O O Hf O O Hf O O O O O O Hf Hf Hf O O O O Hf O Hf Hf O O Hf Hf O O Hf O Hf Hf O Hf O Hf O Hf O O O O O Hf O O Hf O O O Hf O O O O O O O O O O O Hf O Hf O O Dy Dy Dy O O O O O O Lu O Dy Lu O Dy O O Dy", "tags": "11011001011100100110111101100100010001010000011110010010001101101000101011122212211221222112121122221112122112222112111122112212112121122122111211111111111111111111", "positions_angstrom": [[3.954, 0.298, 11.373], [3.572, 6.581, 9.807], [6.627, 9.704, 5.337], [6.744, 9.848, 11.894], [4.053, 4.577, 11.546], [6.718, 4.893, 7.531], [4.509, 2.993, 8.244], [5.882, 2.931, 9.084], [7.6, 8.615, 7.629], [1.735, 3.512, 10.792], [3.94, 7.259, 12.231], [4.336, 8.689, 14.339], [5.556, 5.339, 5.194], [1.045, 4.351, 5.855], [4.062, 10.013, 9.902], [8.348, 3.036, 8.194], [1.243, 9.675, 5.468], [7.531, 4.558, 10.151], [10.284, 6.002, 11.012], [0.204, 8.68, 6.245], [5.981, 6.277, 11.164], [3.131, 8.534, 15.387], [3.729, 1.899, 11.16], [0.29, 7.265, 10.071], [4.457, 6.346, 7.314], [8.06, 0.143, 12.406], [4.373, 6.095, 11.152], [7.862, 9.688, 6.414], [9.864, 2.401, 6.158], [8.738, 6.271, 11.652], [4.021, 10.445, 8.354], [7.293, 3.114, 5.746], [2.915, 6.08, 5.221], [0.462, 3.26, 9.773], [3.371, 5.82, 8.376], [4.822, 3.277, 6.665], [7.117, 3.914, 8.775], [6.756, 9.361, 10.306], [1.555, 5.878, 6.11], [7.484, 6.069, 10.638], [3.652, 4.265, 8.794], [3.831, 10.454, 5.233], [1.917, 5.953, 7.692], [3.85, 1.557, 8.443], [6.113, 4.17, 6.192], [3.058, 3.26, 11.668], [7.754, 7.059, 9.428], [5.493, 6.269, 14.041], [5.442, 0.276, 12.03], [1.891, 1.73, 6.086], [5.171, 9.845, 7.372], [10.221, 4.722, 10.023], [8.015, 0.734, 6.903], [0.844, 2.901, 6.591], [5.136, 7.668, 13.386], [9.223, 9.119, 5.736], [2.683, 10.059, 7.518], [0.941, 3.118, 8.204], [0.159, 8.77, 9.43], [7.746, 8.657, 9.249], [2.395, 0.167, 6.032], [0.791, 5.965, 12.252], [8.806, 3.802, 13.375], [8.362, 2.306, 6.724], [1.14, 9.637, 10.324], [4.749, 7.971, 5.315], [0.517, 7.113, 5.853], [4.431, 6.442, 5.699], [9.154, 9.32, 9.738], [0.293, 8.938, 7.852], [10.172, 1.982, 10.25], [5.069, 9.499, 5.773], [10.361, -0.198, 19.744], [0.004, 8.452, 19.017], [9.458, 3.055, 17.243], [3.669, 8.486, 21.606], [4.786, 6.738, 21.894], [6.151, -0.265, 23.367], [10.419, 7.7, 16.991], [3.667, 4.992, 21.606], [4.784, -0.263, 21.892], [8.297, 4.602, 16.242], [2.697, 3.234, 13.238], [7.45, 8.48, 22.995], [3.669, 1.489, 21.604], [2.456, 5.782, 18.221], [8.919, 4.984, 21.606], [6.195, 1.481, 21.408], [8.594, -0.269, 23.417], [1.75, 5.153, 15.111], [3.556, 9.617, 18.244], [2.201, 8.485, 22.999], [0.981, 4.893, 19.348], [3.345, 3.239, 23.418], [1.963, 8.575, 18.608], [-0.076, 2.962, 15.443], [8.594, 3.229, 23.416], [4.784, 3.24, 21.892], [8.599, 6.733, 23.423], [7.446, 1.48, 22.993], [1.495, 6.392, 16.56], [2.975, 9.901, 16.231], [2.19, 3.276, 19.248], [2.198, 1.487, 22.994], [4.692, 6.402, 17.924], [0.902, 3.238, 23.368], [8.921, 8.48, 21.606], [6.529, 8.712, 19.335], [5.244, 8.466, 17.731], [10.038, 6.732, 21.898], [10.034, 3.232, 21.893], [0.95, 8.476, 21.415], [7.449, 4.982, 22.995], [4.532, 4.422, 17.156], [6.519, 1.681, 19.322], [3.35, 6.74, 23.425], [3.722, 2.723, 18.061], [4.881, -0.366, 19.729], [10.41, 6.641, 19.788], [8.295, 7.89, 18.596], [6.197, 8.479, 21.411], [6.157, 6.733, 23.368], [0.978, 1.525, 19.336], [6.588, 5.868, 17.468], [6.152, 3.236, 23.366], [2.198, 4.988, 22.998], [3.434, 7.227, 16.361], [0.945, 1.481, 21.41], [10.408, 5.11, 17.542], [8.591, 6.441, 17.15], [6.196, 4.983, 21.41], [0.241, 1.501, 17.5], [0.947, 4.981, 21.412], [10.231, 3.211, 19.593], [9.854, 0.055, 15.228], [3.345, -0.261, 23.417], [8.918, 1.48, 21.602], [2.756, 0.91, 18.547], [0.907, 6.732, 23.373], [0.903, -0.263, 23.368], [5.52, 1.849, 17.542], [6.535, 3.633, 16.856], [4.997, 6.898, 19.748], [10.035, -0.268, 21.893], [7.427, -0.073, 19.222], [6.419, 8.48, 12.774], [8.682, 1.727, 14.255], [7.496, 5.247, 14.223], [9.956, 8.578, 14.727], [-0.007, 8.974, 12.706], [1.685, 8.049, 14.801], [6.009, 3.742, 14.926], [8.425, 7.038, 15.276], [7.966, 2.135, 16.246], [7.71, 3.106, 18.573], [1.766, 8.281, 11.993], [4.913, 2.972, 19.745], [0.491, 3.931, 13.531], [10.19, 0.386, 11.636], [2.876, 10.07, 12.289], [1.24, 1.211, 15.487], [2.955, 2.549, 16.135], [0.252, 1.667, 13.227], [3.798, 4.13, 14.937]]}, "notes_on_the_results": {"known_limit": "Where our DFT code holds a lanthanide's 4f shell in the core, it uses pslibrary's PAW files with an added f projector. That projector was set by agreement with VASP, so a repeat in VASP isn't wholly independent. "}, "run_times": ["melt and quench of 2 cells with the learned potential PET-MAD, 64 runs (164 atoms): 1,991 to 6,834 s each on 4 vCPUs (AMD EPYC, Intel Xeon).", "r²SCAN relaxation in our DFT code, 128 runs (164 atoms): 151 to 884 s each on 16 vCPUs (AMD EPYC, Intel Xeon).", "HSE06 single point in our DFT code, 4 runs (164 atoms): 485 to 964 s each on 16 vCPUs (AMD EPYC, Intel Xeon)."]}